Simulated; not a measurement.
{"formula": "Ba2Pd5As4", "space_group": "Fmmm", "property": "electric field gradients and quadrupole couplings", "method": {"name": "r²SCAN", "program": "dft", "known_error": "In our tests on 74 crystals, 83 quadrupole couplings of various elements lay typically 10% from the measured ones, and within 25% four times in five, though small ones can be far off."}, "notes": ["The gradients are for atoms at rest. Vzz is the tensor's principal value of largest size. A coupling is the size of eQVzz/h, for the isotope's tabulated quadrupole moment Q (Stone, IAEA, INDC(NDS)-0833, 2021). A site's number counts its element's sites in the structure's order."], "caution": "Some of these results are doubtful; see the notes after them.", "structure": {"cell": {"a": 6.066, "b": 11.115, "c": 14.145}, "sites": [["Ba", "8i", 0, 0, 0.3558], ["Pd", "4a", 0, 0, 0], ["Pd", "8e", 0.25, 0.25, 0], ["Pd", "8f", 0.25, 0.25, 0.25], ["As", "16m", 0, 0.1596, 0.1246]], "relaxed_in": "r²SCAN", "starting_structure": "a calculated one from the Alexandria database"}, "values": {"sites": {"Ba": {"Vzz_1e21_V_per_m2": 9.68, "asymmetry": 0.35, "isotope": "137Ba", "quadrupole_coupling_size_MHz": 55.3, "highest_NQR_line_MHz": 28.2}, "Pd1": {"Vzz_1e21_V_per_m2": null}, "Pd2": {"Vzz_1e21_V_per_m2": null}, "Pd3": {"Vzz_1e21_V_per_m2": null}, "As": {"Vzz_1e21_V_per_m2": 4.08, "asymmetry": 0.66, "Vzz_axis": "at 27° to its shortest bond (to Pd)", "isotope": "75As", "quadrupole_coupling_size_MHz": 30.7, "highest_NQR_line_MHz": 16.4}}}, "ground_state": {"method": "r²SCAN", "program": "dft", "energy_above_hull_meV_per_atom": 64, "magnetic_order": "none"}, "notes_on_the_results": {"notes": ["In 10²¹ V/m², Vzz comes out as −3.31 (asymmetry 0.13) at Pd1, −3.83 (asymmetry 0.60) at Pd2 and +4.66 (asymmetry 0.21) at Pd3. That isn't given as a value, since it's what is left of large parts that cancel, on which our codes have disagreed.", "By Löwdin's projections, As's p orbital along the axis of Vzz holds 1.18 electrons, and the two across it 1.24 each on average. These counts move charge from anions to cations, so they compare only between sites with like neighbours, and to about 0.03 electron. In our tests an imbalance of under 0.2 electron followed the gradient poorly.", "At Ba, a coarser mesh of k-points may change the gradient by up to a quarter, or by 0.04 × 10²¹ V/m² where it is small."]}, "run_times": {"this_property": ["r²SCAN single point with electric field gradients, 2 runs (11 atoms): 15 s (8×8×8 k-mesh) and 22 s (864 k-points) on 16 vCPUs (AMD EPYC).", "r²SCAN single point (11 atoms, 8×8×8 k-mesh): 21 s on 16 vCPUs (AMD EPYC).", "Together these used 15 vCPU-minutes."]}}